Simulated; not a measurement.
{"formula": "NiRu2Ir3", "space_group": "P2_1/m", "property": "Mössbauer parameters", "of": {"nucleus": "99Ru"}, "method": {"name": "r²SCAN", "program": "dft", "known_error": "In our tests its isomer shifts missed 11 measured ones by 0.06 mm/s on average, of a range of 1.9."}, "notes": ["The parameters are for atoms at rest. Velocities are for the γ ray of 89.4 keV. The coupling is eQVzz, for the excited level's tabulated quadrupole moment Q of +231 mb (Stone, IAEA, INDC(NDS)-0833, 2021). A site's number counts its element's sites in the structure's order.", "The isomer shift is against Ru metal, from the density at the nucleus by a straight line that is fitted to the measured shifts of 11 sites. Four of those are complex ions, which we calculated in salts of our own choice. We haven't compared this nucleus's calculated couplings with measured ones.", "Spin–orbit coupling is left out, which can move the gradients at and beside Ir. In our tests it moved some heavy elements' by next to nothing, and Bi's in Bi₂Se₃ by over half.", "Where the asymmetry is near 1, the signs and Vzz's axis say little."], "caution": "Some of these results are doubtful; see the notes after them.", "values": {"sites": {"Ru1": {"isomer_shift_mm_per_s": -0.1, "quadrupole_coupling_mm_per_s": -0.19, "Vzz_1e21_V_per_m2": -2.4, "asymmetry": 0.87, "Vzz_axis": "towards a neighbouring Ir"}, "Ru2": {"isomer_shift_mm_per_s": -0.09, "quadrupole_coupling_mm_per_s": 0.14, "Vzz_1e21_V_per_m2": 1.87, "asymmetry": 0.97}}, "mean_isomer_shift_mm_per_s": -0.09}, "structure": {"cell": {"a": 5.342, "b": 3.761, "c": 8.023, "beta": 90.43}, "sites": [["Ni", "2e", 0.1272, 0.25, 0.2514], ["Ru", "2e", 0.1197, 0.25, 0.5825], ["Ru", "2e", 0.6235, 0.25, 0.923], ["Ir", "2e", 0.1203, 0.25, 0.9137], ["Ir", "2e", 0.623, 0.25, 0.2483], ["Ir", "2e", 0.6294, 0.25, 0.5806]], "relaxed_in": "r²SCAN", "starting_structure": "a calculated one from the Alexandria database"}, "ground_state": {"method": "r²SCAN", "program": "dft", "energy_above_hull_meV_per_atom": 45, "magnetic_order": "none"}, "notes_on_the_results": {"notes": ["At Ru2, a coarser mesh of k-points changes the quadrupole coupling by 0.01 mm/s.", "At Ru2 the asymmetry is so near 1 that the quadrupole coupling and Vzz have no sign.", "By Löwdin's projections, Ru1's d orbitals hold 7.24 electrons, and dxy + dx²−y² − (dxz + dyz)/2 − dz² is −0.03, with z along the axis of Vzz; Ru2's d orbitals hold 7.20 electrons, and dxy + dx²−y² − (dxz + dyz)/2 − dz² is +0.01, with z along the axis of Vzz. These counts move charge from anions to cations, so they compare only between sites with like neighbours, and to about 0.03 electron. A positive imbalance makes Vzz more positive, but uneven p orbitals, which aren't counted, often outweigh it."]}, "run_times": {"this_property": ["r²SCAN single point with electric field gradients, 2 runs (12 atoms): 25 s (550 k-points) and 77 s (1,170 k-points) on 16 vCPUs (Intel Xeon).", "r²SCAN single point (12 atoms, 550 k-points): 39 s on 16 vCPUs (Intel Xeon).", "Together these used 38 vCPU-minutes."]}}